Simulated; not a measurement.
{"formula": "Ni8ZnSi2", "space_group": "C2/m", "property": "relaxed structure and formation energy", "method": {"name": "r²SCAN", "program": "dft", "known_error": "On alloys and other crystals with few anions or none in our tests, it missed measured formation enthalpies by 0.05 eV per atom and volumes by 1.5% on average. Its competing phases and elements may have used any of our builds. Put on one zero, their energies agreed within 0.13 meV per atom in nine of ten, but about one magnetic run in fifty ended in another state."}, "notes": ["A learned potential took the relaxation's first steps, and DFT finished it. No distortion of lower symmetry was looked for, except any that an order of spins or orbitals brings, so the crystal may be unstable against one.", "The hull is built from a list of measured and predicted phases of these elements, in the same method. Most of those were relaxed by a learned potential and then loosely by DFT, which in a few left the potential's cell as it was.", "In our tests the cohesive energies of 22 transition metals missed by 0.4 eV per atom on average, and a compound carries its elements' errors in proportion.", "The states at the Fermi level are averaged over about 0.1 eV.", "A label such as Ni1 counts that element's sites, in the structure's order.", "The formation energy is relative to ferromagnetic fcc Ni, hcp Zn and diamond Si."], "values": {"formation_energy_eV_per_atom": -0.3, "energy_above_hull_meV_per_atom": 64, "cohesive_energy_eV_per_atom": 4.67, "band_gap_eV": 0.0, "states_at_fermi_level_per_eV_per_atom": 0.6, "unenhanced_sommerfeld_coefficient_mJ_per_K2_per_mol_of_atoms": 1.42, "density_g_per_cm3": 8.3, "volume_Å3_per_atom": 10.76, "magnetic_order": "none", "dimensions_of_bonding": 3, "is_polar": false, "nearest_neighbours_Å": {"Ni–Si": 2.26, "Ni–Zn": 2.38}, "neighbours": {"Ni1": "3 Si (2 at 2.33 and 1 at 2.61 Å), 8 Ni at 2.42 to 2.62 Å and 1 Zn at 2.52 Å", "Ni2": "3 Si (1 at 2.26 and 2 at 2.45 Å), 1 Zn at 2.38 Å and 8 Ni at 2.42 to 2.56 Å [cuboctahedron]", "Ni3": "3 Si (2 at 2.35 and 1 at 2.36 Å), 7 Ni at 2.46 to 2.69 Å and 2 Zn at 2.62 Å", "Ni4": "1 Si at 2.31 Å, 9 Ni at 2.41 to 2.69 Å and 2 Zn at 2.53 Å [cuboctahedron]", "Zn": "12 Ni at 2.38 to 2.62 Å [cuboctahedron]", "Si": "10 Ni at 2.26 to 2.61 Å"}, "shortest_distances_of_other_pairs_Å": {"Si–Si": 2.92, "Zn–Si": 3.38, "Zn–Zn": 3.61}, "lowest_mixture_of_other_formulas": [{"formula": "Ni3Si", "space_group": "Pm-3m", "share_of_atoms": 0.727, "formation_energy_eV_per_atom": -0.437, "structure_is_from": "the Materials Project"}, {"formula": "NiZn", "space_group": "P4/mmm", "share_of_atoms": 0.182, "formation_energy_eV_per_atom": -0.254, "structure_is_from": "the Materials Project"}, {"formula": "Ni", "share_of_atoms": 0.091}], "energy_above_that_mixture_meV_per_atom": 64}, "structure": {"cell": {"a": 12.321, "b": 3.607, "c": 5.649, "beta": 109.5}, "sites": [["Ni", "4i", 0.1007, 0, 0.469], ["Ni", "4i", 0.1784, 0, 0.9224], ["Ni", "4i", 0.3454, 0, 0.7767], ["Ni", "4i", 0.4602, 0, 0.2736], ["Zn", "2a", 0, 0, 0], ["Si", "4i", 0.2841, 0, 0.3342]], "relaxed_in": "r²SCAN", "before_relaxation": {"source": "a calculated one from the Alexandria database", "space_group": "C2/m", "cell": {"a": 12.549, "b": 3.633, "c": 5.729, "beta": 109.65}, "sites": [["Ni", "4i", 0.1002, 0, 0.4701], ["Ni", "4i", 0.1781, 0, 0.9235], ["Ni", "4i", 0.3434, 0, 0.7723], ["Ni", "4i", 0.4607, 0, 0.2732], ["Zn", "2a", 0, 0, 0], ["Si", "4i", 0.2859, 0, 0.332]]}}, "notes_on_the_results": {"notes": ["Another structure of this formula, one from Alexandria in space group Immm, lies 15 meV per atom below the crystal. That structure has a formation energy of −0.315 eV per atom and 11.0 Å³ per atom, and is listed with 11 atoms in its primitive cell. On its own mesh of k-points, that structure's gap is zero in r²SCAN.", "No lower state came from starting with parallel or opposed spins."]}, "run_times": {"relaxation_and_ground_state": ["The learned potential PET-OMat, first guess at the structure, which DFT may not use (11 atoms): 11 s on 4 vCPUs (AMD EPYC).", "r²SCAN single point, 4 runs (11 atoms): from 20 s (360 k-points, light settings) to 71 s (80 k-points, spin-polarised) on 4 vCPUs (Intel Xeon), summing to 2.6 min.", "r²SCAN single point, 9 runs: from 9 s (11 atoms, 972 k-points) to 47 s (22 atoms, 144 k-points, spin-polarised, light settings) on 16 vCPUs, summing to 3.2 min.", "r²SCAN relaxation (11 atoms, 360 k-points, 6 steps): 15 s on 16 vCPUs (AMD EPYC).", "r²SCAN single point with band energies (11 atoms, 432 k-points, bands at 524 k-points): 28 s on 16 vCPUs (Intel Xeon).", "Together these used 74 vCPU-minutes."]}}